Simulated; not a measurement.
{"formula": "Ba3MgTiWO9", "space_group": "P6_3mc", "property": "electronic permittivity and Born charges", "method": {"name": "HSE06 perturbation theory, with the ions held, on the structure from r²SCAN", "program": "dft", "known_error": "In our tests of HSE06 on 19 crystals without moments, the electronic permittivity was typically 2% from the measured one, and at worst 35% too low."}, "notes": ["The indices and the reflectance, at normal incidence, hold well below the gap and above the vibrations, and the polarisability is by Clausius and Mossotti's relation. A single permittivity is a mean over directions, and the single index and the reflectance follow from the mean electronic permittivity. The principal indices are listed lowest first, and the birefringence is their spread.", "Tensors have x along a and y in the plane of a and b, and a Born tensor is that of the atom at its site's listed position, with a row for each direction of the field. An element's sites are numbered in the structure's order.", "The structure's stability wasn't tested in HSE06.", "The values leave out spin–orbit coupling.", "The remaining notes are on the crystal's structure and ground state.", "In a wide-gap oxide of Ti, V, Nb, Ta, Mo or W, the gap in r²SCAN is typically 0 to 15% below the measured edge of absorption, by our tests."], "caution": "Some of these results are doubtful; see the notes after them.", "values": {"electronic_permittivity": 3.96, "refractive_index": 1.99, "principal_refractive_indices": [1.988, 1.988, 1.995], "birefringence": 0.007, "reflectance_below_the_gap": 0.11, "electronic_polarisability_Å3_per_formula_unit": 24.5, "electronic_permittivity_tensor": [[3.95, 0, 0], [0, 3.95, 0], [0, 0, 3.98]], "born_charges_e": [{"site": "Ba1", "mean": 2.74, "tensor": [[3.06, 0, 0], [0, 3.06, 0], [0, 0, 2.09]]}, {"site": "Ba2", "mean": 2.92, "tensor": [[2.89, 0, 0], [0, 2.89, 0], [0, 0, 2.98]]}, {"site": "Ba3", "mean": 2.81, "tensor": [[2.82, 0, 0], [0, 2.82, 0], [0, 0, 2.79]]}, {"site": "Mg", "mean": 2.88, "tensor": [[2.87, 0, 0], [0, 2.87, 0], [0, 0, 2.91]]}, {"site": "Ti", "mean": 3.96, "tensor": [[3.8, 0, 0], [0, 3.8, 0], [0, 0, 4.3]]}, {"site": "W", "mean": 6.23, "tensor": [[5.99, 0, 0], [0, 5.99, 0], [0, 0, 6.71]]}, {"site": "O1", "mean": -2.39, "tensor": [[-2.78, 0.56, 0.47], [0.56, -2.13, -0.27], [0.58, -0.33, -2.25]]}, {"site": "O2", "mean": -2.39, "tensor": [[-2.77, 0.6, -0.72], [0.6, -2.08, 0.41], [-0.92, 0.53, -2.31]]}, {"site": "O3", "mean": -2.41, "tensor": [[-2.57, 0.52, -0.44], [0.52, -1.97, 0.25], [-0.32, 0.19, -2.69]]}]}, "structure": {"cell": {"a": 5.801, "c": 14.18}, "sites": [["Ba", "2a", 0, 0, 0], ["Ba", "2b", "1/3", "2/3", 0.146], ["Ba", "2b", "1/3", "2/3", 0.8379], ["Mg", "2a", 0, 0, 0.243], ["Ti", "2b", "1/3", "2/3", 0.6019], ["W", "2b", "1/3", "2/3", 0.4003], ["O", "6c", 0.1711, 0.8289, 0.6611], ["O", "6c", 0.1737, 0.8263, 0.331], ["O", "6c", 0.4825, 0.5175, 0.4907]], "relaxed_in": "r²SCAN", "starting_structure": "a calculated one from the Materials Project"}, "ground_state": {"method": "r²SCAN", "program": "dft", "energy_above_hull_meV_per_atom": 10, "magnetic_order": "none"}, "notes_on_the_results": {"notes": ["Those differ slightly, which adds to the error of any difference between the runs, and can by itself fail a check.", "The field's k-mesh was a little too coarse. So HSE06's response is corrected by two thirds of the change that r²SCAN shows from that mesh to a converged one, since HSE06's electronic permittivity changed by about that share in our tests. Uncorrected, the mean electronic permittivity is 3.94."]}, "run_times": {"this_property": ["HSE06 single point (30 atoms, 9 k-points): 46 s on 16 vCPUs (Intel Xeon).", "HSE06 DFPT permittivity and Born charges with their ground state (30 atoms, 9 k-points): 12 min on 16 vCPUs (Intel Xeon).", "r²SCAN DFPT permittivity and Born charges with their ground state (30 atoms, 9 k-points): 88 s on 16 vCPUs (Intel Xeon).", "r²SCAN DFPT permittivity and Born charges with their ground state (30 atoms, 32 k-points, further k-points of its own for the field's response): 18 s on 16 vCPUs (AMD EPYC).", "Together these used 3.9 vCPU-hours."]}}